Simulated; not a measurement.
{"formula": "Sr2Ag3Au", "space_group": "Cm", "property": "optical response and colour of a metal", "method": {"name": "r²SCAN", "program": "dft", "known_error": "In our tests on 21 metals, its reflectance near 633 nm missed the measured one by 4 percentage points in the median, but by 19 to 28 in copper, TiN and AuAl₂, and in an earlier test by 38 in VN."}, "notes": ["The spectrum is that of independent particles, without local fields or spin–orbit coupling. The free electrons' damping isn't calculated, but taken as 0.1 eV. The transitions between bands are smeared by 0.1 eV, and their lifetimes, which would smooth peaks and dips, are left out.", "A reflectance is a flat surface's at normal incidence, and the colour is that of its mirror reflection in daylight. They and ε are means over polarisations. The film is free-standing and has that mean ε, and the sunlight is AM1.5G. The sphere is far smaller than the wavelength, and a value for a range is a mean over photon energy.", "r²SCAN puts the filled d bands of Ag too high, so any transitions from them begin too low, in a true metal by some tenths of an eV.", "The lowest plasmon is taken as the first energy at which ε₁ rises through zero with an ε₂ under 2, or under 5 if that zero is sharp. The strongest peak of energy loss can lie far higher."], "structure": {"cell": {"a": 11.188, "b": 4.787, "c": 7.644, "beta": 132.35}, "sites": [["Sr", "2a", 0, 0, 0], ["Sr", "2a", 0.0864, 0, 0.5898], ["Ag", "2a", 0.3768, 0, 0.5755], ["Ag", "2a", 0.3813, 0, 0.1884], ["Ag", "2a", 0.7052, 0, 0.3989], ["Au", "2a", 0.7047, 0, 0.9979]], "relaxed_in": "r²SCAN", "starting_structure": "a calculated one from the Alexandria database"}, "values": {"unscreened_plasma_energy_of_free_electrons_eV": 4.43, "least_unscreened_plasma_energy_over_polarisations_eV": 3.93, "polarisation_of_plasmon_and_onset": "in the direction in which the crystal conducts best", "lowest_plasmon_eV": 7.41, "interband_onset_eV": null, "reflectance_percent": {"450 nm": 62, "550 nm": 63, "633 nm": 59, "650 nm": 58}, "permittivity_at_633_nm": {"ε1": -7.0, "ε2": 17}, "interband_ε2": {"0.5 eV": 57, "0.75 eV": 31, "1 eV": 18, "1.25 eV": 15, "1.5 eV": 17, "2 eV": 16, "3 eV": 5.4, "5 eV": 4.3}, "plasmonic_quality_−ε1/ε2_at_633_nm": 0.4, "colour_CIELAB": {"L*": 83, "a*": -3, "b*": 1, "C*": 3}, "sunlight_absorbed_by_an_opaque_piece_percent": 37, "daylight_through_a_10_nm_film_percent": 33, "width_of_hyperbolic_range_eV": 0.0, "absorption_of_a_small_sphere_in_water_um2_per_um3": {"400 to 700 nm": 31, "700 to 1350 nm": 7.9}, "mean_interband_ε2_from_800_to_2500_nm": 24}, "ground_state": {"method": "r²SCAN", "program": "dft", "energy_above_hull_meV_per_atom": 1, "magnetic_order": "none"}, "notes_on_the_results": {"notes": ["The free electrons' plasma energy is 4.43 eV (4.9 along b, 4.3 at 59° from a and 3.9 at 17° from c). The plasmon is given for light polarised in the direction in which the crystal conducts best. That polarisation's ε₁ first rises through zero at 3.98 eV, but with an ε₂ of 3.2 that is too damped to count as a plasmon. With such a loss a zero counts only if its width is under a fifth of its energy, and this one's width is 2.31 eV. The lowest zero that is sharp, or has little loss, is the plasmon at 7.41 eV.", "Up to 8 eV, the mean ε₂ of the transitions between bands has a local peak of 4.4 at 4.9 eV. For light polarised in the direction in which the crystal conducts best, the ε₂ of the transitions between bands is already over 1 at 0.3 eV, the lowest energy that is looked at, so no onset is given. A clear window, in which it stays under 1 just above the plasmon, is looked for only where the plasmon lies under 5 eV.", "At 633 nm, by axis, ε is −11 + 21i perpendicular to the bc plane, −8.6 + 19i along b and −0.99 + 13i along c. Depending on the polarisation, the reflectance runs from 48 to 67%, a contrast of 19 points.", "Between 0.5 and 5 eV, a small sphere of it in water absorbs with its most prominent peak at 3.44 eV, where its cross-section for each volume is 93 μm² per μm³ and ε is −2.4 + 2.6i for the polarisation that absorbs most. The sphere's plasmon needs ε₁ near −3.5 and a small ε₂.", "From 7.02 eV to 8 eV, the highest that is looked at, ε₁ is negative for one polarisation and positive for another, and that is the widest of several such stretches. But to count as hyperbolic it has to be larger in size than ε₂ in both, and no such range is 0.05 eV wide. Within that stretch it comes nearest at 7.16 eV, where ε is −0.11 + 1.8i along b and 0.11 + 1.9i nearly perpendicular to the bc plane."]}, "run_times": {"this_property": ["r²SCAN single point with independent-particle optics (6 atoms, 450 k-points, 102 bands, k·p interpolation between the k-points): 3.0 min on 4 vCPUs (AMD EPYC)."]}}